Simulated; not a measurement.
{"title": "Selective deposition: Ta(NtBu)(NMe₂)₃ [(tert-butylimido)tris(dimethylamido)tantalum] on a layer of the inhibitor aniline on bare Mo(110)", "layer": {"each_molecule_binds_by": "aniline → C₆H₆N* + ½ H₂", "molecules_in_the_full_cell": 4, "molecules_per_nm2": 2.6, "note": "The layer is taken as given here, whether or not it would form and last at a process's temperature."}, "notation": "A star marks what is bound to the surface, and an inhibitor's group is written as its formula in square brackets.", "series": [{"series": "Selective deposition: Ta(NtBu)(NMe₂)₃ [(tert-butylimido)tris(dimethylamido)tantalum] on a layer of aniline on each surface", "what_changes": "the surface"}, {"series": "Selective deposition: each precursor on a layer of aniline on bare Mo(110)", "what_changes": "the precursor"}, {"series": "Selective deposition: Ta(NtBu)(NMe₂)₃ [(tert-butylimido)tris(dimethylamido)tantalum] on a layer of each inhibitor on bare Mo(110)", "what_changes": "the inhibitor"}], "method": {"slab": "The slab was cut from the bulk crystal, with 4 atomic layers. The lowest 2 are held at the bulk's places. Its pattern was then repeated in a wider cell. Learned potentials proposed the layer's packing. For this record DFT relaxed all but the 44 held atoms of the slab's 140 (Mo₈₈C₂₄H₂₄N₄), in a periodic cell of 12.96 by 13.34 Å at 117° (1.54 nm²) that is 30 Å high. Those atoms and that height are the full layer's.", "dft": "Plane-wave PAW DFT, with a cutoff of 510 eV (around which the plane waves fade out), a 2×2 mesh of k-points shifted from Γ by 0.5 and 0.5 of a step, Gaussian smearing of 0.2 eV and a dipole correction. Each gas is one molecule in a box, at the same cutoff. Structures were converged on r²SCAN+rVV10's own forces, to 0.05 eV/Å, or at worst 0.1, unless a doubt says otherwise, by our optimiser, in which a learned potential only chooses the next point. Each energy is then a single point with a search for lower electronic states, magnetic ones included. The values in optB88-vdW and rev-vdW-DF2 are such single points on r²SCAN+rVV10's structures, and not those methods' own minima or saddles.", "search": "The structures were proposed by the potential PET-MAD (PET-MAD-S 1.6, learned from r²SCAN without spin), with D3(BJ) added. For binding, the whole precursor was dropped on the layer from up to 32 starts, and the lowest were briefly annealed with the layer. A reaction's own start counts as bound too, unless the potential's way in to it has a hump that would hinder it. A lower start behind such a hump is noted, or listed as a reaction if it binds by over 1.8 eV. Each search's energies count from the lowest, in DFT, of a few forms of the layer alone, among them any lower one that it had itself made. These reactions were searched, unless a note says otherwise: the sort that is fastest on the clean face and up to two others, at the roomiest places that the layer leaves, and the likeliest of a few sorts of attack on the inhibitor. For each, the precursor was lowered into the layer from up to 32 starts, held with its bonds half made, and annealed. The lowest structures were climbed to saddles, or scanned along those bonds. Where the top was low, the precursor was also drawn back out by stages, to look for a higher point on its way in. DFT then converged the best path's top and its products, but didn't follow the path between them. A saddle has a negative curvature in DFT along the reacting bonds, and may have soft unstable motions besides. Where none was reached, the top is a structure that springs held, without the springs' energy, which can lie above or below the true saddle. Where the way in has a top too, the values are for the one whose free energy at 500 K is estimated to be higher, and each rate takes whichever is higher by its own method and temperature. A second learned potential also annealed some of the best structures, and its structure is used where DFT found that clearly lower. A lower pose or path, or another reaction altogether, may exist.", "warnings": "The optimiser's points go through the program's interface for dynamics, which can warn of a trajectory's energy whenever the search jumps to an unrelated structure. A real change of electronic state at a given structure shows against its single point, and is then listed as a doubt.", "states": "All of these are r²SCAN+rVV10's, unless a key names another method. An atom's number is its place in the cell, and a bonded neighbour is any atom within about 1.3 times the sum of the covalent radii, which at a saddle can be a mere contact. Energies count from the surface before the step, with any arriving gas far away. Atoms' moments are Hirshfeld's. The dipole is the whole cell's, and is positive where its positive end is on top. The room above a site is the mean distance to the inhibitors' nearest heavy atom from points 1.5, 3 and 4.5 Å above it, each counted up to 6 Å. Positions are those of the precursor and the atoms that hold it, with the vacuum along +z.", "rates": "Rates are by transition-state theory, from each named method's energies on r²SCAN+rVV10's structures, with a value for each temperature. The spread is the range of the methods' logarithms. rev-vdW-DF2 and optB88-vdW are close kin, so their agreement shows little. Gases are ideal, with their translation, rigid rotation, symmetry number and spin. Estimated vibrations come from a rule of ours, which turns a gas's rigid motions into soft vibrations and is fitted to calculated ones, so their prefactors are only typical ones. On 919 calculated states, most of them outside that fit, it misses the free energy's thermal part by 12% on average (about 13-fold in a rate at 280 °C), and by far more with bulky ligands, so it's shifted to match a like calculated state where there is one. For a bulky precursor that is bonded or reacting on an insulator's layer, that shift instead comes from fits of ours to how tightly its structure is held, made on about 4,000 calculated states. With each face left out in turn, they miss those states' thermal part by 5% on average (about threefold in a rate at 250 °C). They're less sure in the most crowded states, and at a top that is no saddle. On a conductor's layer the same fits are used, and are less sure, since they were made on insulators. They're corrected there by half of their mean miss on the clean face, for that precursor or else for others. Every site is taken to cover 0.2 nm², to match the calculated one, to ignore its neighbours and to trap each molecule that strikes it while it's empty. Desorption follows from that by detailed balance. “At once” marks a constant over kT/h, about 10¹³ s⁻¹, where this theory fails and no spread is given. A reaction's rate is how fast an unreacted site is converted for good, if that were its only reaction. A product can fall back until its by-product leaves, or until a further step uses it up, which is assumed to take a second. Only the time that a site spends unreacted is counted, so a rate can exceed that step's. An H atom that splits off an arriving molecule on a metal is assumed not to return. The rate includes the wait for a molecule, so it can't exceed the collisions, and methods that all reach that limit may still differ on the barrier. Tunnelling, other conformers and a weakly bound molecule's free gliding are left out, so the spread isn't the whole error. These are single steps on an ideal face, and not rates of growth."}, "known_errors": ["This method's transition states missed our check against measurements: r²SCAN+rVV10 put 18 of 19, mostly of small molecules on silicon and metals, lower against the gas than experiments do, and was off by 0.38 eV on average (76% of their mean size, or 3.7 decades in a rate at 250 °C), and rev-vdW-DF2 by 0.30 eV (59%). A second check judged r²SCAN+rVV10's mean errors by pass marks that we fixed beforehand. Its measurements are mostly of small molecules, and its desorptions mostly of weakly bound ones, near 200 K. The 55 free-energy barriers to desorption from metals were 22% off, mostly too high, which passes, but is no better than guessing one value for all (rev-vdW-DF2 was 30% off, mostly too low, and misses). Without Au and Ag r²SCAN+rVV10's error is 32%, which would miss. The 31 on bare oxides and graphite were 18% off, which passes (rev-vdW-DF2 was 29% off, and misses). The 20 prefactors of desorption were 1.5 decades off, mostly too high, which only just passes, but is no better than guessing one value for all. The 16 free-energy barriers to a first reaction on metals were 26% off, mostly too low, which misses (rev-vdW-DF2 was 26% off, mostly too low, and misses). The 14 free-energy barriers to a layer's decomposition on metals were 51% off, mostly too high, which misses, and is no better than guessing one value for all (rev-vdW-DF2 was 50% off, and misses). The worst was four times too high, in a perfect layer that left its fragments no free site, and 3 more layers gave no value. The 10 chances that a precursor reacts at a collision were 4.2 decades off, too high in 8, which misses, and is no better than guessing one value for all (rev-vdW-DF2 was 4.0 decades off, too high in 8, and misses). About half of those references are our estimates from the dose that saturates a face, whereas the calculation is for its best site. The 12 chances that H₂ or CH₄ reacts at a collision with a metal were 1.6 decades off, too high in 12, which passes (rev-vdW-DF2 was 1.0 decades off, too high in 10, and passes). The 43 full layers' densities were 27% off, which misses. On metals the outcome was right for 42 of 43 molecules that react on heating, and 18 of 27 that leave whole, which misses. Another 5 of its slowest cases hadn't ended. No rate was checked for a precursor of Mo, Ru or Hf, on a native oxide, or for any precursor on a layer.", "The layer is one packing in a small periodic cell, on an ideal slab, and a missing molecule repeats in every cell. A real layer has a range of gaps, and boundaries and dirt, and can spread aside to make room. A co-reactant can also change it, as by hydrolysing a silane's remaining ligands. So these numbers don't say whether a real film grows. No barrier in a layer has been checked against a measurement.", "Forty cases on layers were searched again, from another seed and with twice the effort. In r²SCAN+rVV10, 76 bound states moved by 0.06 eV on average (5% of the binding), and three were lower by 0.2 to 0.9 eV. 126 reactions' tops moved by 0.15 eV (13% of their mean distance from the gas's level): 12 were lower by 0.2 to 1.3 eV, and 14 higher by 0.2 to 1.0. So the fastest rate at 250 °C moved over a hundredfold on 17 of 75 faces. Both searches share their potentials and their rules for sites, and can miss the same path.", "Outside the rates, energies are electronic ones, extrapolated to no smearing, with no zero-point, thermal or entropy terms and no spin–orbit coupling. They hold for this slab and coverage, and the slab's size wasn't varied for this case.", "These are calculated steps on ideal slabs, and no forecast of whether or where a film grows, even where the methods agree. A rule that we built on such steps called 22 of 50 published cases of selective deposition rightly (44%), where always saying “no selectivity” gets 25."], "on_the_full_layer": {"the_layer_alone": {"room_above_the_roomiest_site_Å": 2.8, "work_function_eV": 3.11, "dipole_e_Å": 1.47}, "binding": {"value": {"quantity": "adsorption energy of the whole precursor, which is negative where it binds", "eV": {"r²SCAN+rVV10": -0.95, "optB88-vdW": -1.12, "rev-vdW-DF2": -0.81}, "agreement": "The slab's 3 methods with dispersion agree on the sign, and span 0.31 eV, or 33% of r²SCAN+rVV10's value."}, "held_by": "no bond or hydrogen bond, going by distances", "shortest_distances_Å": {"its H to an inhibitor's H": 2.06}, "height_of_its_Ta_above_the_undisturbed_layer's_highest_heavy_atom_Å": 3.9, "bader_charge_of_the_bound_molecule_e": -0.01}, "reactions": [{"sort": "scission of its Ta–NMe₂ bond", "equation": "Ta(NtBu)(NMe₂)₃ → Ta(NtBu)(NMe₂)₂* + NMe₂*"}, {"sort": "scission of one of its C–H bonds", "equation": "Ta(NtBu)(NMe₂)₃ → C₁₀H₂₆N₄Ta* + H*, by C–H scission, where the product has changes beyond this equation (1 C–C bond formed with an inhibitor's C)", "outcome": "DFT converged a saddle. On the way in between the inhibitors, the potential found no hump that lay above both its own top of the reaction and a level 1.1 eV under the gas.", "doubts": ["Some of these results are doubtful; see the notes after them."], "values": [{"quantity": "energy of the saddle, from the layer and the gas apart", "eV": {"r²SCAN+rVV10": 0.98, "optB88-vdW": 0.75, "rev-vdW-DF2": 1.04}, "agreement": "The slab's 3 methods with dispersion agree on the sign, and span 0.29 eV, or 30% of r²SCAN+rVV10's value."}, {"quantity": "barrier, from the bound precursor to the saddle", "eV": {"r²SCAN+rVV10": 1.93, "optB88-vdW": 1.87, "rev-vdW-DF2": 1.85}, "agreement": "The slab's 3 methods with dispersion span 0.08 eV, or 4% of r²SCAN+rVV10's value."}, {"quantity": "that top less the same reaction's on the clean face, each from its own reactants apart, in its own cell and at its own best site, which needn't be the same one", "eV": {"r²SCAN+rVV10": 4.48, "optB88-vdW": 3.6, "rev-vdW-DF2": 4.01}, "agreement": "The slab's 3 methods with dispersion agree on the sign, and span 0.88 eV, or 20% of r²SCAN+rVV10's value."}, {"quantity": "reaction energy with all the products on the surface, from the layer and the gas apart", "eV": {"r²SCAN+rVV10": -0.89, "optB88-vdW": -0.97, "rev-vdW-DF2": -0.71}, "agreement": "The slab's 3 methods with dispersion agree on the sign, and span 0.26 eV, or 29% of r²SCAN+rVV10's value."}], "states": [{"state": "the reaction's top", "energy_eV": 0.98, "lengths_Å": {"C156–H159": 2.07, "H159–Mo80": 1.93, "C156–Mo80": 3.97}, "height_of_its_Ta_above_the_undisturbed_layer's_highest_heavy_atom_Å": 3.9, "bonded_neighbours_Å": {"Mo80": "H159 1.93, 10 Mo at 2.63 to 3.22", "C156": "H160 1.08, H161 1.09, N157 1.34", "H159": "Mo80 1.93"}, "bader_charges_e": {"Mo80": 0.18, "C156": 0.51, "H159": -0.34}, "moments_muB": {"cell": 0.55, "Mo80": 0.07, "C156": 0.23, "H159": -0.01}, "work_function_eV": 2.46, "dipole_e_Å": 2.01}, {"state": "the products on the surface", "energy_eV": -0.89, "lengths_Å": {"C156–H159": 6.45, "H159–Mo80": 1.9, "C156–Mo80": 6.46}, "height_of_its_Ta_above_the_undisturbed_layer's_highest_heavy_atom_Å": 3.8, "bonded_neighbours_Å": {"Mo80": "H159 1.90, 10 Mo at 2.61 to 3.28", "C156": "H160 1.09, H161 1.10, N157 1.44, C108 1.56", "H159": "Mo70 1.89, Mo80 1.90, Mo74 2.00"}, "bader_charges_e": {"Mo80": 0.15, "C156": 0.41, "H159": -0.47}, "work_function_eV": 2.94, "dipole_e_Å": 1.62}], "notes_on_the_results": {"doubts": ["Its saddle wasn't followed down to the reactants and the products.", "Bonds that the equation doesn't show have changed in the products on the surface (C108–C156 formed), and its energy includes that."]}}, {"sort": "an attack at the inhibitor's own N–H", "equation": "[C₆H₅N]H* + Ta(NtBu)(NMe₂)₃ → [C₆H₅N]Ta(NtBu)(NMe₂)₂* + HNMe₂"}], "not_searched": ["The clean face's reaction Ta(NtBu)(NMe₂)₃ → Ta(NMe₂)₃* + NtBu* wasn't searched here."], "rates": {"celsius": [150, 250, 350], "gas_pressure_Pa": 10, "log10_collisions_with_a_site_per_second": [4.1, 4.1, 4.0], "the_whole_molecule": {"vibrations": "estimated", "entropy_of_adsorption_J_per_mol_K_at_250_C_and_1_bar": -228, "desorption": {"log10_prefactor_per_second_at_250_C": 19.8, "arrhenius_activation_energy_eV_at_250_C": {"r²SCAN+rVV10": 0.83, "optB88-vdW": 1.01}, "log10_rate_constant_per_second": {"r²SCAN+rVV10": [9.8, 11.7, 13.0], "rev-vdW-DF2": [11.5, "at once", "at once"], "optB88-vdW": [7.8, 10.1, 11.6], "spread": [3.7, null, null]}}, "log10_share_of_sites_taken_if_it_did_not_react": {"r²SCAN+rVV10": [-5.7, -7.7, -9.0], "rev-vdW-DF2": [-7.4, -9.0, -10.1], "optB88-vdW": [-3.6, -6.0, -7.6], "spread": [3.8, 3.0, 2.5]}}, "reactions": [{"equation": "Ta(NtBu)(NMe₂)₃ → Ta(NtBu)(NMe₂)₂* + NMe₂*"}, {"equation": "Ta(NtBu)(NMe₂)₃ → C₁₀H₂₆N₄Ta* + H*, by C–H scission, where the product has changes beyond this equation (1 C–C bond formed with an inhibitor's C)", "vibrations": "estimated", "over_its_transition_state_from_the_bound_molecule": {"log10_prefactor_per_second_at_250_C": 13.0, "log10_rate_constant_per_second": {"r²SCAN+rVV10": [-7.5, -3.6, -0.9], "rev-vdW-DF2": [-6.5, -2.8, -0.3], "optB88-vdW": [-6.8, -3.1, -0.5], "spread": [1.0, 0.8, 0.6]}}, "log10_rate_per_site_per_second_if_it_were_the_only_reaction": {"r²SCAN+rVV10": [-13.2, -11.3, -9.9], "rev-vdW-DF2": [-13.9, -11.8, -10.4], "optB88-vdW": [-10.5, -9.1, -8.1], "spread": [3.4, 2.7, 2.3]}}, {"equation": "[C₆H₅N]H* + Ta(NtBu)(NMe₂)₃ → [C₆H₅N]Ta(NtBu)(NMe₂)₂* + HNMe₂, where the inhibitor's group is in square brackets", "vibrations": "estimated", "over_its_transition_state_from_the_bound_molecule": {"log10_prefactor_per_second_at_250_C": 10.1, "arrhenius_activation_energy_eV_at_250_C": {"r²SCAN+rVV10": 1.3, "rev-vdW-DF2": 1.42, "optB88-vdW": 1.43}, "log10_rate_constant_per_second": {"r²SCAN+rVV10": [-5.3, -2.4, -0.4], "rev-vdW-DF2": [-6.7, -3.5, -1.3], "optB88-vdW": [-6.9, -3.6, -1.4], "spread": [1.6, 1.2, 1.0]}}, "log10_reverse_rate_constant_per_second": {"r²SCAN+rVV10": [4.7, 6.4, 7.6], "rev-vdW-DF2": [5.1, 6.7, 7.9], "optB88-vdW": [4.5, 6.2, 7.4], "spread": [0.6, 0.5, 0.5]}, "log10_chance_that_a_colliding_molecule_reacts_before_it_leaves": {"r²SCAN+rVV10": [-15.1, -14.1, -13.4], "rev-vdW-DF2": [-18.2, -16.6, -15.5], "optB88-vdW": [-14.6, -13.7, -13.0], "spread": [3.6, 2.9, 2.5]}, "log10_rate_per_site_per_second_if_it_were_the_only_reaction": {"r²SCAN+rVV10": [-11.0, -10.0, -9.3], "rev-vdW-DF2": [-14.1, -12.5, -11.4], "optB88-vdW": [-10.5, -9.6, -9.0], "spread": [3.6, 2.9, 2.4]}}]}}, "on_the_layer_with_one_molecule_missing": {"the_layer_alone": {"room_above_the_roomiest_site_Å": 3.7, "work_function_eV": 3.27, "dipole_e_Å": 1.34}, "binding": {"doubts": ["Some of these results are doubtful; see the notes after them."], "value": {"quantity": "adsorption energy of the whole precursor, which is negative where it binds", "eV": {"r²SCAN+rVV10": -1.16, "optB88-vdW": -1.24, "rev-vdW-DF2": -0.95}, "agreement": "The slab's 3 methods with dispersion agree on the sign, and span 0.29 eV, or 25% of r²SCAN+rVV10's value."}, "held_by": "no bond or hydrogen bond, going by distances", "shortest_distances_Å": {"its H to the face's Mo": 2.82}, "height_of_its_Ta_above_the_undisturbed_layer's_highest_heavy_atom_Å": 3.4, "bader_charge_of_the_bound_molecule_e": -0.05, "notes": ["optB88-vdW's values are less sure, since the program warned of the bound precursor (density in vacuum).", "rev-vdW-DF2's values are less sure, since the program warned of the bound precursor (density in vacuum)."], "notes_on_the_results": {"doubts": ["The program warned of the electronic state or energy of the bound precursor (density in vacuum)."]}}, "reactions": [{"sort": "scission of its Ta–NMe₂ bond", "equation": "Ta(NtBu)(NMe₂)₃ → Ta(NtBu)(NMe₂)₂* + NMe₂*"}], "not_searched": ["No further reaction was searched, since in the learned potential the precursor reacts freely with the face itself."], "rates": {"celsius": [150, 250, 350], "gas_pressure_Pa": 10, "log10_collisions_with_a_site_per_second": [4.1, 4.1, 4.0], "the_whole_molecule": {"vibrations": "estimated", "entropy_of_adsorption_J_per_mol_K_at_250_C_and_1_bar": -228, "desorption": {"log10_prefactor_per_second_at_250_C": 19.8, "arrhenius_activation_energy_eV_at_250_C": {"r²SCAN+rVV10": 1.05, "rev-vdW-DF2": 0.83, "optB88-vdW": 1.13}, "log10_rate_constant_per_second": {"r²SCAN+rVV10": [7.2, 9.7, 11.3], "rev-vdW-DF2": [9.8, 11.8, 13.0], "optB88-vdW": [6.3, 8.9, 10.7], "spread": [3.5, 2.9, 2.3]}}, "log10_share_of_sites_taken_if_it_did_not_react": {"r²SCAN+rVV10": [-3.1, -5.6, -7.2], "rev-vdW-DF2": [-5.7, -7.7, -9.0], "optB88-vdW": [-2.2, -4.9, -6.6], "spread": [3.5, 2.8, 2.4]}}, "reactions": [{"equation": "Ta(NtBu)(NMe₂)₃ → Ta(NtBu)(NMe₂)₂* + NMe₂*"}]}}, "run_times": ["annealing of the layer with the learned potential PET-MAD and D3(BJ), 2 runs (127 to 140 atoms): 355 to 423 s each on 16 vCPUs (AMD EPYC).", "search for the precursor's poses on the layer with the learned potential PET-MAD and D3(BJ), 2 runs (169 to 182 atoms): 769 to 782 s each on 16 vCPUs (AMD EPYC, Intel Xeon).", "search for the precursor's reaction in the layer with the learned potential PET-MAD and D3(BJ), 4 runs (169 to 182 atoms): 2,243 to 4,174 s each on 16 vCPUs (AMD EPYC, Intel Xeon).", "r²SCAN+rVV10 relaxation of a molecule in the DFT code, with the learned potential PET-MAD choosing the steps (42 atoms): 210 s on 16 vCPUs (AMD EPYC).", "r²SCAN+rVV10 single point of a molecule in the DFT code, with a search for lower electronic states (42 atoms): 53 s on 16 vCPUs (AMD EPYC).", "r²SCAN+rVV10 relaxation, with the learned potential PET-MAD choosing the steps, 16 runs (127 to 182 atoms): 79 to 1,485 s each on 16 vCPUs (AMD EPYC, Intel Xeon).", "anneals by molecular dynamics, and relaxations with a learned potential, and not DFT, 7 runs (169 to 182 atoms): 132 to 182 s each on one shared H100.", "r²SCAN+rVV10 single point, with a search for lower electronic states, 12 runs (127 to 182 atoms): 1,093 to 8,871 s each on 16 vCPUs (AMD EPYC, Intel Xeon).", "r²SCAN+rVV10 held relaxation, with the learned potential PET-MAD choosing the steps (182 atoms): 665 s on 16 vCPUs (AMD EPYC).", "r²SCAN+rVV10 search for a saddle in the DFT code, with the learned potential PET-MAD choosing the steps, 6 runs (169 to 182 atoms): 482 to 4,989 s each on 16 vCPUs (AMD EPYC, Intel Xeon).", "r²SCAN+rVV10 search for a saddle in the DFT code, with the learned potential PET-MAD choosing the steps (182 atoms): 2,461 s on 32 vCPUs (Intel Xeon).", "r²SCAN+rVV10 single point, with a search for lower electronic states (182 atoms): 594 s on 32 vCPUs (AMD EPYC).", "r²SCAN+rVV10 relaxation of a molecule in the DFT code, with the learned potential PET-MAD choosing the steps (10 atoms): 28 s on 8 vCPUs (AMD EPYC).", "r²SCAN+rVV10 single point of a molecule in the DFT code, with a search for lower electronic states (10 atoms): 24 s on 8 vCPUs (AMD EPYC).", "rev-vdW-DF2 single point, with a search for lower electronic states, 11 runs (127 to 182 atoms): 508 to 4,152 s each on 16 vCPUs (AMD EPYC, Intel Xeon).", "optB88-vdW single point, with a search for lower electronic states, 11 runs (127 to 182 atoms): 502 to 2,609 s each on 16 vCPUs (AMD EPYC, Intel Xeon).", "rev-vdW-DF2 single point of a molecule in the DFT code, with a search for lower electronic states (42 atoms): 107 s on 16 vCPUs (Intel Xeon).", "optB88-vdW single point of a molecule in the DFT code, with a search for lower electronic states (42 atoms): 33 s on 16 vCPUs (AMD EPYC).", "rev-vdW-DF2 single point, with a search for lower electronic states (182 atoms): 442 s on 32 vCPUs (AMD EPYC).", "optB88-vdW single point, with a search for lower electronic states (182 atoms): 1,961 s on 32 vCPUs (Intel Xeon).", "rev-vdW-DF2 single point of a molecule in the DFT code, with a search for lower electronic states (10 atoms): 25 s on 8 vCPUs (Intel Xeon).", "optB88-vdW single point of a molecule in the DFT code, with a search for lower electronic states (10 atoms): 25 s on 8 vCPUs (Intel Xeon)."]}